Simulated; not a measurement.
{"formula": "Ho6WO12", "space_group": "R-3", "property": "electric field gradients and quadrupole couplings", "method": {"name": "r²SCAN", "program": "our DFT code", "known_error": "In our tests on 74 crystals, 83 quadrupole couplings of various elements lay typically 10% from the measured ones, and within 25% four times in five, though small ones can be far off."}, "notes": ["The gradients are for atoms at rest. Vzz is the tensor's principal value of largest size. A coupling is the size of eQVzz/h, for the isotope's tabulated quadrupole moment Q (Stone, IAEA, INDC(NDS)-0833, 2021). A site's number counts its element's sites in the structure's order.", "Spin–orbit coupling is left out, which can move the gradients at and beside W. In our tests it moved some heavy elements' by next to nothing, and Bi's in Bi₂Se₃ by over half.", "We haven't compared a gradient at W with measurement, so the known error doesn't cover it.", "Any hyperfine field from the 4f moments of Ho is left out.", "The remaining notes are on the crystal's structure and ground state.", "Ho is calculated as trivalent, with its 4f electrons held in the core, so their moment and levels are left out. Its PAW file is pslibrary's, regenerated with an added f projector that was set by agreement with VASP.", "The gap in r²SCAN is usually too narrow, but the 4f levels that are left out, above all Pr's and Tb's, can really lie inside a wide gap, and make the real one narrower still.", "With spin–orbit coupling a gap in r²SCAN is usually too narrow, so it needn't be nearer the real one than the gap without.", "The ground state's values with spin–orbit coupling are our DFT code's without it, plus the changes that VASP finds in r²SCAN, since our DFT code can't add it with our PAW files that hold 4f electrons in the core."], "caution": "Some of these results are doubtful; see the notes after them.", "values": {"sites": {"Ho": {"Vzz_1e21_V_per_m2": null}, "W": {"Vzz_1e21_V_per_m2": 16.3, "asymmetry": 0.0}, "O1": {"Vzz_1e21_V_per_m2": 2.48, "asymmetry": 0.93, "Vzz_axis": "at 89° to its shortest bond (to Ho)", "isotope": "17O", "quadrupole_coupling_size_MHz": 1.53, "highest_NQR_line_MHz": 0.41}, "O2": {"Vzz_1e21_V_per_m2": 1.09, "asymmetry": 0.84, "Vzz_axis": "at right angles to c", "isotope": "17O", "quadrupole_coupling_size_MHz": 0.674, "highest_NQR_line_MHz": 0.183}}}, "structure": {"cell": {"a": 9.699, "c": 9.251}, "sites": [["Ho", "18f", 0.0416, 0.2547, 0.643], ["W", "3a", 0, 0, 0], ["O", "18f", 0.0323, 0.2227, 0.3999], ["O", "18f", 0.037, 0.1835, 0.8872]], "relaxed_in": "r²SCAN", "starting_structure": "a measured one from the Crystallography Open Database"}, "ground_state": {"method": "r²SCAN", "program": "our DFT code", "energy_above_hull_meV_per_atom": 0, "magnetic_order_without_4f_moments": "none"}, "notes_on_the_results": {"notes": ["In 10²¹ V/m², Vzz comes out as −27.9 (asymmetry 0.37) at Ho. That isn't given as a value, since the 4f electrons are frozen as a round shell, which leaves out their own gradient.", "By Löwdin's projections, O1's p orbital along the axis of Vzz holds 1.64 electrons, and the two across it 1.68 each on average; O2's p orbital along the axis of Vzz holds 1.64 electrons, and the two across it 1.66 each on average. These counts move charge from anions to cations, so they compare only between sites with like neighbours, and to about 0.03 electron. In our tests an imbalance of under 0.2 electron followed the gradient poorly.", "Where the asymmetry is near 1, Vzz's sign and axis say little.", "The remaining notes are on the crystal's structure and ground state.", "The ground state's band edges weren't searched for again with spin–orbit coupling, so its gap with that may be too wide."]}, "run_times": {"this_property": ["Our DFT code, r²SCAN single point with electric field gradients (19 atoms, 160 k-points): 16 s on 4 vCPUs (AMD EPYC).", "Our DFT code, r²SCAN single point (19 atoms, 160 k-points): 21 s on 4 vCPUs (AMD EPYC).", "Together these used 2.5 vCPU-minutes."]}}